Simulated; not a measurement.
{"formula": "La6Si2SbTe3", "space_group": "C2/m", "property": "plasma frequency and Fermi velocity", "method": {"name": "r²SCAN+rVV10", "program": "The DFT code and BoltzTraP2 26.3.1", "known_error": "In our tests on 28 metals, its plasma frequencies missed the measured ones by 13% in the median and were mostly too high, most of all in the magnets Fe and FeSn, at 1.7 and 2.6 times the measured."}, "notes": ["BoltzTraP2 interpolated the bands from 144 irreducible k-points. The sums over the Fermi surface are at 300 K, without spin–orbit coupling. The plasma frequency is Drude's, unscreened. All electrons are taken to have one mean free path λ, which isn't calculated. Correlations that make electrons heavier are left out."], "structure": {"cell": {"a": 19.836, "b": 4.507, "c": 9.149, "beta": 103.95}, "sites": [["La", "4i", 0.1671, 0, 0.1047], ["La", "4i", 0.1729, 0, 0.5692], ["La", "4i", 0.4909, 0, 0.7496], ["Si", "4i", 0.3329, 0, 0.6661], ["Sb", "2a", 0, 0, 0], ["Te", "2c", 0, 0, 0.5], ["Te", "4i", 0.3364, 0, 0.1665]], "relaxed_in": "r²SCAN+rVV10", "starting_structure": "a calculated one from the Alexandria database"}, "values": {"plasma_frequency_eV": 2.55, "rms_fermi_velocity_1e5_m_per_s": 5.89, "resistivity_times_mean_free_path_1e-16_ohm_m2": 46.1, "lowest_plasma_frequency_eV": 2.2, "highest_plasma_frequency_eV": 2.84, "resistivity_times_mean_free_path_along_best_axis_1e-16_ohm_m2": 38.8, "resistivity_times_mean_free_path_along_worst_axis_1e-16_ohm_m2": 59.3}, "ground_state": {"method": "r²SCAN+rVV10", "program": "dft", "energy_above_hull_meV_per_atom": 9, "magnetic_order": "none"}, "notes_on_the_results": {"notes": ["The plasma frequency is 2.84 eV along b, 2.58 at 4° from the normal to the ab plane and 2.20 at 4° from a, with a root mean square of 2.55. On their own k-mesh, these sums have 0.24 states per eV and atom at the Fermi level.", "The resistivity times λ is 38.8 × 10⁻¹⁶ Ω m² along b, 44.4 at 8° from the normal to the ab plane and 59.3 at 8° from a, with a harmonic mean of 46.1."]}, "run_times": {"this_property": ["r²SCAN+rVV10 single point with band energies, 3 runs (12 atoms, 135 k-points): from 20 s (bands at 58 k-points) to 46 s (bands at 320 k-points) on 16 vCPUs (AMD EPYC), summing to 86 s.", "BoltzTraP2, band interpolation and Boltzmann transport, 2 runs (12 atoms, 3 bands): 3 s (58 irreducible k-points) and 3 s (144 irreducible k-points) on 4 vCPUs (Intel Xeon).", "Together these used 23 vCPU-minutes."]}}